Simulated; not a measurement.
{"formula": "Ca5(AsO4)3(O2)", "space_group": "P6_3/m", "property": "magnetic ground state among collinear orders", "method": {"name": "r²SCAN", "program": "dft", "known_error": "On oxides and halides that come out as metals without a U in our tests, it told rightly whether a magnet has a net moment or is an antiferromagnet in 25 of 44, and gave moments to 32 of 38 that have no magnetic order. Its competing phases and elements may have used any of our builds. Put on one zero, their energies agreed within 0.13 meV per atom in nine of ten, but about one magnetic run in fifty ended in another state."}, "notes": ["The moments are spins alone, and a site's is that within a sphere whose radius is about 0.4 of its atom's shortest bond.", "A label such as O1 counts that element's sites, in the structure's order.", "r²SCAN can give a metal moments that are too large, or that the real one lacks, and can choose the wrong order."], "caution": "Some of these results are doubtful; see the notes after them.", "structure": {"cell": {"a": 9.819, "c": 6.92}, "sites": [["Ca", "4f", "1/3", "2/3", 0.0029], ["Ca", "6h", 0.2518, 0.0109, 0.25], ["As", "6h", 0.4043, 0.3753, 0.25], ["O", "4e", 0, 0, 0.0949], ["O", "6h", 0.1651, 0.6648, 0.25], ["O", "6h", 0.5294, 0.1334, 0.25], ["O", "12i", 0.0901, 0.3445, 0.5562]], "relaxed_in": "r²SCAN", "starting_structure": "a calculated one from the Alexandria database"}, "values": {"magnetic_order": "ferromagnetic", "kind_of_order_is_decided_in_this_method": false, "net_moment_μB_per_formula_unit": 1.0, "magnetisation_T": 0.04, "site_moments_μB": {"O1": 0.33}, "spin_polarisation_at_fermi_level_percent": -100, "whole_band_gap_of_the_insulating_spin_eV": 4.1, "list_of_orders": [{"order": "parallel spins", "energy_meV_per_magnetic_atom": 0}, {"order": "spins opposed in none of the O1–O1 pairs at 2.15 Å and 2/3 at 9.82 Å", "energy_meV_per_magnetic_atom": 0.0}, {"order": "spins opposed in half of the O1–O1 pairs at 2.15 Å and 2/3 at 9.82 Å", "energy_meV_per_magnetic_atom": 13.9}, {"order": "spins opposed in all of the O1–O1 pairs at 2.15 Å and 2/3 at 9.82 Å (0.2 μB on O)", "energy_meV_per_magnetic_atom": 105}]}, "ground_state": {"method": "r²SCAN", "program": "dft", "energy_above_hull_meV_per_atom": 0}, "notes_on_the_results": {"notes": ["By their coarse meshes of k-points, the list's energies can be several meV off.", "The polarisation is averaged over about 0.1 eV, and is negative since it favours the minority spin.", "The magnetic order is undecided, since the lowest states are too close to rank with confidence. One of them has opposed spins and no net moment, and the values are for another.", "No state is clearly lower than this one, of those found from seven collinear starts. The list's distances and energies, per magnetic atom, are from rougher runs with fewer k-points, on the structure relaxed from parallel spins. With the full k-points, and relaxed only where that promised a gain, the best other state lies 0.3 meV per magnetic atom lower. That is so slight that parallel spins are shown by convention. The list leaves out further states, from +105 up. The atoms that count as magnetic here are 1/7 of the O.", "It is a half-metal, with its gap in the majority spin. The crystal's O₂ or O₃ groups have unpaired electrons, which r²SCAN spreads into a band. The superoxides of K, Rb and Cs are really insulators (Kováčik et al., 2012, arXiv:1206.1423), and this crystal may well be one too."]}}